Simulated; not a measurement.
{"fragment": "TiCl4", "formula": "TiCl4", "covered_by": "CH3*, 12 in the cell, or 8.8 a nm²", "face": "γ-TiAl(110)", "about": "Part of a network of reactions for the thermal atomic layer deposition of TiAl on itself. The slab was cut from the crystal at rev-vdW-DF2's lattice (a = 2.808, c = 4.064 Å), and is 8.4 Å thick, with its lowest 57% of atoms held and Al outermost. Its indices are those of the usual four-atom cell, whose a is √2 times that one. In rev-vdW-DF2 it had the lowest surface energy, by only 1 to 3%, of 8 endings of 5 low-index faces that aren't polar, each in its smallest cell, at chemical potentials midway between those of the film's equilibria with its two neighbouring solids. In rev-vdW-DF2's tests of this slab with Cl, CO and an adatom, a finer k-mesh than the energies' moved an energy of adsorption by up to 0.02 eV (1.3%), a wider cell (where the site was the same) by 0.02 eV (1.4%), and more held layers by 0.09 eV (6.0%), where the percentages are of those energies' mean size. The film is taken to be this form of the crystal, though it may grow in another, or be amorphous. The clean slab has no moment in rev-vdW-DF2, but r²SCAN+rVV10 has a magnetic state that is 5 meV an atom lower, which isn't used.", "method": "Plane-wave PAW DFT in our DFT code. rev-vdW-DF2 made the structures and vibrations, from starts that learned potentials proposed, and r²SCAN+rVV10, optB88-vdW and RPBE are single points on those structures. optB88-vdW is close kin to rev-vdW-DF2, so their agreement shows little. RPBE has no dispersion, so it binds large fragments too weakly, to the slab and to each other. A star marks what is adsorbed. Energies are electronic, with no zero-point energy unless they say so. PET-MAD ran with D3 dispersion. The slab is Al48Ti36, with its lowest 48 atoms held, in a cell of 1.37 nm² by 30 Å, with a dipole correction. Its k-mesh is 2×2 shifted for structures and 3×3 for energies, which are extrapolated from a Gaussian smearing of 0.2 eV. Each energy had a search for lower electronic states. rev-vdW-DF2's also tested for a magnet, and the other methods have spin only where it found one. In a bond or a structure the slab's atoms are marked (s) and the layer's (l), and z is from the slab's highest atom under the layer alone. Atoms count as bonded within 1.22 times the sum of their covalent radii plus 0.1 Å, and hollows of different stacking aren't told apart. Wavenumbers are with the slab held still, so by the reduced mass the stretch of a bond to one of its atoms is too low, by up to about half where that atom is much the lighter. The layer is held still too, so the stretch of a heavy atom's bond to one of its light atoms can be several times too low. The layer's copies are spectators, and whatever the equation names is added to them. Every structure has that same count, which stay whole on the slab but are arranged anew, and its energy is taken against the layer alone, as its own search arranged it, which needn't be the lowest way. What is added can squeeze the spectators into the rest of a small cell, which can cost more than on a wide face at this coverage. Only a metal atom that is added, bare or in a complex, may bond to spectators, and not if one of its ligands is their like. Any other bond to one counts as another species, and so as another step. Whether such a layer would form, or last at a process's temperature, isn't tested here.", "the_layer_alone_in_rev-vdW-DF2": {"copies_by_their_bonds": {"C to 1 Al": 10, "C to 1 Al and 2 Ti; H to 1 Ti (×2)": 2}, "it_rebuilds_the_face": "It moves atoms of the slab by up to about 1.5 Å."}, "known_errors": ["Against 9 binding energies of H, O and small molecules on Ru, Rh and Ir, derived from measurements, the mean absolute error was 0.33 eV (29% of the mean size) in rev-vdW-DF2, 0.49 (43%) in r²SCAN+rVV10, 0.33 (29%) in optB88-vdW and 0.29 (25%) in RPBE. In rev-vdW-DF2, all of them were too strong. RPBE's error is mostly that of NH₃ and two alkanes, which it binds too weakly or not at all. In rev-vdW-DF2, 7 differences between them of over 0.2 eV (0.61 on average) were 25% off, and 100% had the right sign. So rev-vdW-DF2 missed our pass mark (0.2 eV and 25%, with differences under 50% off and 85% right in sign). Trends between faces are barely tested. No measured case had a halogen, a precursor or a large ligand, or was on Mo or a compound.", "In all 26 whole reactions that were checked against tabulated enthalpies (of metal halides, carbonyls and RuO₄), all four methods put the way from the gaseous precursor to the film too far uphill, by a mean 1.6 to 1.9 eV a molecule (47% to 57% of the mean size). Their spread doesn't show this error, and how it's shared among the steps is unknown.", "That check is of clean faces. Among spectators only two values were checked, water's binding among O on Ru and CO's barrier to burning among O on Rh (with 0.44 of a layer, against the measured 0.5), and the mean absolute error was 0.18 eV (20% of the mean size) in rev-vdW-DF2, 0.33 (37%) in r²SCAN+rVV10, 0.18 (21%) in optB88-vdW and 0.27 (30%) in RPBE. These are too few for a pass.", "A lower arrangement may exist. A fragment that is no step's reactant has seldom had such a start.", "Of 161 random states and tops on covered faces, a search twice as long from another seed found one lower by over 0.1 eV for 29 (18%), by 1.12 eV at most, and only a higher one for 25. It found one for 1 of the 2 that had none.", "In 14 random cases with no spin in the narrower cells, VASP's r²SCAN+rVV10 gave the saddles' heights over their two ends within 0.008 eV of this program's on average (1.0% of their mean size), and 0.04 eV at worst."], "search": "The learned potential PET-MAD relaxed 112 starts, and then 64 changes to the lowest. The starts brought the free molecule down onto the layer or into a hole in it, or took its poses from the clean face, so a lower form may lie behind a barrier. Some were set aside, as two spectators came within bonding distance (35 starts); one of the slab's atoms left its site (6 starts); a spectator broke up (1 start). Another learned potential relaxed the lowest again. DFT relaxed 5 of the proposed structures.", "reaction": "TiCl4(g) → TiCl4*", "its_energy_eV": {"covered": {"rev-vdW-DF2": -1.24, "r²SCAN+rVV10": -1.73, "optB88-vdW": -0.99, "RPBE": 1.84, "range": "3.57 eV, 246% of their mean size (0.74 eV without RPBE)", "signs": "differ, but only by RPBE's"}, "clean": {"rev-vdW-DF2": -2.45, "r²SCAN+rVV10": -2.63, "optB88-vdW": -2.5, "RPBE": -1.27}}, "rise_from_the_clean_face_eV": {"rev-vdW-DF2": 1.21, "r²SCAN+rVV10": 0.9, "optB88-vdW": 1.51, "RPBE": 3.12, "range": "2.22 eV, 132% of their mean size (0.61 eV without RPBE)", "signs": "agree"}, "in_rev-vdW-DF2": {"bonded": "Ti to 4 Al and 1 Ti; Cl to 1 Al (×4)", "bonded_on_the_clean_face": "Ti to 4 Al and 1 Ti; Cl to 1 Al (×4)", "bonds_to_the_slab_Å": {"Ti1–Ti(s)": [2.74], "Ti1–Al(s)": [2.82, 2.83, 2.94, 2.98], "Cl2–Al(s)": [2.45], "Cl3–Al(s)": [2.35], "Cl4–Al(s)": [2.35], "Cl5–Al(s)": [2.36]}, "own_bonds_Å": {"Ti1–Cl2": 2.35, "Ti1–Cl3": 2.38, "Ti1–Cl4": 2.4, "Ti1–Cl5": 2.39}, "bader_charge_e": -1.63, "bader_charges_e": {"Ti1": 1.28, "Cl2": -0.7, "Cl3": -0.74, "Cl4": -0.74, "Cl5": -0.73}, "work_function_eV": {"the_layer_alone": 4.75, "with_it": 4.71}, "to_the_nearest_spectators_Å": ["Cl2–H(l) 2.54", "Cl4–H(l) 2.73", "Cl3–H(l) 2.75"], "structure_Å": "Ti1 0.00 0.00 0.72; Cl2 -1.49 1.55 1.67; Cl3 -1.60 -1.57 1.54; Cl4 1.67 1.54 1.50; Cl5 1.65 -1.54 1.51; Ti(s) -0.07 0.00 -2.02; Al(s) 2.08 1.41 -0.81; Al(s) -1.99 1.40 -0.73; Al(s) 1.90 -1.39 -0.83; Al(s) -2.14 -1.47 -0.75; H(l) -3.84 1.37 0.71; H(l) 0.71 3.32 -0.34; H(l) -0.68 -3.34 -0.34"}, "doubts": ["Some of these results are doubtful; see the notes after them."], "notes_on_the_results": {"doubts": ["TiCl4*, with the layer, moves an atom of the slab by about 1.67 Å, so it doesn't simply lie on the face as that was cut.", "The layer itself may not last. In rev-vdW-DF2 a structure of it in which one of the slab's atoms left its site lay 0.18 eV lower, and was set aside."]}, "run_times": ["a search for a fragment's layers with the learned potential PET-MAD (172 atoms): 9,040 s on 16 vCPUs (AMD EPYC).", "anneals by molecular dynamics, and relaxations with a learned potential, and not DFT (132 atoms): 129 s on one shared H100.", "relaxations with a learned potential, and not DFT, 2 runs (132 to 137 atoms): 1 to 3 s each on one shared H100.", "rev-vdW-DF2 relaxation of a slab in our DFT code, 10 runs (132 to 137 atoms): 113 to 1,482 s each on 16 vCPUs (AMD EPYC, Intel Xeon).", "rev-vdW-DF2 single point on a slab in our DFT code, with a search for lower electronic states, 5 runs (132 to 137 atoms): 39 to 1,330 s each on 16 vCPUs (AMD EPYC, Intel Xeon).", "a search for a fragment's poses with the learned potential PET-MAD (89 atoms): 2,151 s on 16 vCPUs (Intel Xeon).", "a search for a fragment's poses among spectators with the learned potential PET-MAD (137 atoms): 2,194 s on 16 vCPUs (Intel Xeon).", "r²SCAN+rVV10 single point on a slab in our DFT code, with a search for lower electronic states, 3 runs (132 to 137 atoms): 213 to 367 s each on 16 vCPUs (AMD EPYC).", "optB88-vdW single point on a slab in our DFT code, with a search for lower electronic states, 2 runs (132 to 137 atoms): 99 to 117 s each on 16 vCPUs (Intel Xeon).", "RPBE single point on a slab in our DFT code, with a search for lower electronic states, 2 runs (132 to 137 atoms): 47 to 73 s each on 16 vCPUs (AMD EPYC, Intel Xeon).", "rev-vdW-DF2 force constants of an adsorbate by finite differences in our DFT code (137 atoms): 1,351 s on 16 vCPUs (Intel Xeon).", "rev-vdW-DF2 relaxation with a molecule's height held in our DFT code, with the learned potential PET-MAD choosing the steps, 2 runs (137 atoms): 459 to 779 s each on 16 vCPUs (AMD EPYC, Intel Xeon).", "rev-vdW-DF2 single point on a slab in our DFT code, with a search for lower electronic states (137 atoms): 292 s on 32 vCPUs (Intel Xeon).", "optB88-vdW single point on a slab in our DFT code, with a search for lower electronic states (137 atoms): 437 s on 32 vCPUs (AMD EPYC).", "RPBE single point on a slab in our DFT code, with a search for lower electronic states (137 atoms): 669 s on 32 vCPUs (Intel Xeon)."]}